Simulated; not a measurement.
{"material": "amorphous SiO₂/largely crystalline HfO₂ with an oxide layer of 50% Al and 50% Dy", "family": "dipole layers between amorphous silica and largely crystalline hafnia", "design": {"dopant": "Al", "codopant": "Dy", "share": 50}, "added_cations_1e14_per_cm2": {"Al": 3.63, "Dy": 3.63}, "method": "Learned potentials made this structure. NEP89 quenched the two films, and PET-MAD relaxed them, and then, with every mass set to 25 u, melted the middle of the stack at 5000 K, held it at 3200 K for 4.5 ps, cooled it to 1400 K in 9 ps and then to 100 K, and relaxed it. r²SCAN in our DFT code at 500 eV (PAW, Γ point, dipole correction) then relaxed it for up to 12 steps, towards 0.12 eV/Å. Atoms tagged 0 stayed where the potentials put them, and those tagged 2 moved as one body. The undoped stacks' and crystalline oxides' values were calculated beforehand in our DFT code, with the same PAW files. A threshold shift is the vacuum step of a blank, which is the same stack with a layer of HfO₂, less this stack's. The learned potential is poor for open 4f shells, so it melted Y in place of Dy, and only the DFT relaxation tells the two apart. There Dy is trivalent, with its 4f electrons held in the core, so their levels are left out of the gap.", "check_against_measurements": "This method missed its check: for six elements, differences between mean shifts were 0.32 V off, where 0.25 was allowed and predicting no change gives 0.44. That supports a large change's direction, and not its size. The other quantities are unchecked. Measured with Al alone, in other stacks: +40 mV for each 10¹⁴/cm² (Suarez-Segovia et al., IEEE Electron Device Letters), and +0.12 V for 0.56 nm of its oxide (Zheng et al., IEEE Transactions on Electron Devices, 2022). Measured with Dy alone, in other stacks: about −0.25 V from a 1 nm cap, of which an unknown share reached the interface (Van Elshocht et al., Journal of Vacuum Science and Technology B 27, 209, 2009).", "limits": "There is no silicon channel, gate metal or fixed charge, and the layer was put at the interface by hand. The potentials have no explicit long-range electrostatics. PET-MAD's energies favour large dipoles more than r²SCAN's do, so it probably exaggerates differences between layers. The slab's free faces can set its gap. The melt's height is fixed by an assumed volume for each oxide, which the added thickness mostly repeats.", "note": "This is one small glass. Its step scatters from glass to glass by 0.6 to 1.2 V, depending on the layer, so only the mean of many is a prediction. A state's shares are as our DFT code divides it among the atoms, and another division would give other shares.", "caution": "Some of these results are doubtful; see the notes after them.", "zero_of_the_shifts": "The blank only adds HfO₂ to HfO₂, which should shift nothing, yet its vacuum step lies 0.26 ± 0.05 V from that of the stack with no layer, for an unknown cause. So the zero of these shifts is unsure by about that much, and those from the blank were mostly more negative than the measured ones. This layer's mean shift is negative from the blank and positive from the stack with no layer, so the calculation doesn't show which way it moves a threshold.", "threshold_shift_of_all_cells_V": {"mean": -0.203, "standard_error": 0.077, "cells": 127, "mean_from_the_stack_with_no_layer": 0.067}, "r2SCAN": {"vacuum_step_hafnia_less_silica_eV": -2.149, "slab_gap_eV": 3.682, "highest_filled_state_shares": {"O": 0.95, "Si": 0.02, "Hf": 0.0, "Dy": 0.01, "Al": 0.02}, "lowest_empty_state_shares": {"O": 0.4, "Si": 0.0, "Hf": 0.6, "Dy": 0.0, "Al": 0.0}, "threshold_shift_V": 0.76, "largest_force_left_eV_per_angstrom": 0.978, "dopants": {"Al": {"effective_coordination_number": 4.31, "oxygen_bond_angstrom": 1.8, "share_of_its_oxygens_on_Si": 0.64, "share_of_its_oxygens_on_Hf": 0.21}, "Dy": {"effective_coordination_number": 5.27, "oxygen_bond_angstrom": 2.291, "share_of_its_oxygens_on_Si": 0.42, "share_of_its_oxygens_on_Hf": 0.47}}, "Si_O_Si_bridges": 40, "oxygens_on_one_Si": 16, "O_O_bonds": 0}, "structure_from_the_learned_potentials": {"cell_angstrom": [10.5, 10.5, 29.0], "elements": "O O O Si O O Si Si O O O O O O Si O O Si Si O O O Si O O Si Si Si Si O O O Si Si O O O O O O O O O Si O Si O O O O O O Si Si Si O Si O Si O Si O O Si O Si Si O O O O O O O Hf O O O Hf O O O Hf O O O O Hf Hf Hf O Hf Hf Hf O Hf Hf O Hf O Hf Hf O O O Hf Hf O O O O O Hf O O O Hf O O O Hf Hf O Hf O Hf Hf O O O O O O O O O Hf O O O O O O O O O Dy O Dy O O Al O Dy Dy O Al Al O O O O O Al", "tags": "00101011101100111000011000001111010101111000110011001100011111110000110021212221121112122211212111211121221221111212221222212111111222112222121211111111111111111111", "positions_angstrom": [[1.993, 1.491, 8.998], [4.124, 2.274, 7.602], [3.127, 6.155, 11.086], [9.264, 4.665, 6.077], [8.594, 8.932, 10.299], [5.684, 2.677, 5.57], [4.689, 9.653, 9.62], [3.304, 2.554, 15.988], [8.088, 0.918, 10.559], [8.797, 4.752, 7.632], [1.168, 3.007, 13.697], [0.293, 5.72, 9.644], [2.145, 7.383, 8.062], [10.11, 0.345, 8.754], [6.779, 5.595, 10.462], [9.829, 8.252, 16.05], [5.021, 4.906, 16.005], [0.971, 0.713, 7.991], [4.201, 2.12, 5.996], [4.209, 0.537, 5.634], [8.827, 8.846, 6.087], [2.593, 0.978, 12.613], [8.634, 10.387, 9.442], [0.707, 1.694, 6.708], [6.186, 9.282, 6.066], [2.077, 8.446, 6.829], [9.853, 7.606, 6.397], [4.667, 9.713, 6.454], [3.644, 10.345, 12.199], [7.313, 5.796, 13.998], [8.309, 5.548, 11.039], [6.608, 4.611, 9.192], [0.854, 7.152, 9.026], [9.72, 4.845, 10.491], [7.365, 2.613, 7.701], [3.998, 2.644, 17.492], [4.688, 10.034, 8.043], [3.946, 8.222, 9.773], [5.516, 5.048, 11.393], [1.332, 7.959, 10.356], [3.067, 8.771, 12.17], [10.065, 7.369, 8.023], [2.804, 2.816, 5.423], [7.881, 3.848, 8.618], [3.945, 0.199, 10.604], [7.137, 8.397, 10.832], [1.689, 9.894, 7.434], [1.978, 3.761, 7.7], [3.591, 3.936, 12.476], [6.599, 7.104, 9.993], [3.549, 8.567, 6.154], [7.71, 10.076, 8.09], [2.873, 7.777, 10.897], [3.865, 4.708, 11.075], [2.926, 2.761, 8.568], [8.186, 3.61, 5.404], [1.425, 3.113, 6.314], [6.127, 9.545, 10.339], [10.227, 3.424, 13.002], [6.96, 7.969, 12.405], [6.532, 7.248, 13.837], [0.083, 4.405, 11.766], [4.898, 10.426, 13.204], [2.825, 9.986, 16.564], [9.304, 6.249, 5.66], [7.235, 2.443, 6.078], [7.643, 9.903, 6.48], [7.726, 0.898, 5.788], [9.034, 3.554, 9.739], [3.51, 3.705, 9.826], [0.268, 4.088, 5.744], [0.856, 7.983, 5.845], [8.32, 4.841, 23.543], [9.427, 8.356, 19.791], [1.775, 3.088, 23.167], [2.284, 3.779, 15.794], [8.317, 1.342, 23.539], [0.304, 10.09, 21.782], [9.69, 8.339, 22.069], [6.508, 3.109, 17.854], [6.869, 1.232, 19.447], [0.302, 3.091, 21.78], [5.5, 8.286, 18.356], [9.307, 3.169, 18.15], [1.511, 9.927, 17.567], [3.027, 10.096, 21.584], [4.05, 6.757, 17.826], [1.776, 10.089, 23.17], [1.776, 6.588, 23.163], [7.027, 6.589, 23.171], [2.798, 0.977, 15.938], [2.815, 3.026, 19.454], [4.442, 8.341, 22.066], [2.743, 10.127, 19.523], [3.07, 8.341, 23.536], [8.099, 10.074, 19.462], [7.997, 6.55, 19.504], [6.723, 9.82, 17.762], [7.023, 3.089, 23.168], [4.159, 1.345, 19.842], [7.9, 3.057, 19.497], [0.192, 4.866, 18.377], [0.627, 1.34, 23.596], [9.426, 2.161, 12.551], [3.07, 4.839, 23.534], [9.69, 1.339, 22.068], [0.049, 1.523, 18.053], [5.879, 8.343, 23.596], [5.552, 3.088, 21.778], [4.192, 8.366, 19.913], [9.354, 1.295, 19.935], [1.59, 1.226, 19.552], [5.642, 1.247, 17.794], [3.029, 6.591, 21.58], [1.722, 4.922, 19.791], [5.555, 6.591, 21.781], [4.437, 1.339, 22.068], [0.629, 4.842, 23.593], [9.646, 4.221, 14.285], [8.278, 10.09, 21.585], [7.025, 10.09, 23.168], [9.688, 4.84, 22.068], [8.32, 8.339, 23.541], [5.474, 4.868, 17.992], [0.629, 8.337, 23.594], [2.696, 6.676, 19.432], [0.057, 8.289, 17.978], [0.019, 4.925, 16.383], [9.244, 6.523, 17.927], [6.58, 6.626, 17.877], [9.4, 4.934, 19.997], [8.277, 6.59, 21.585], [0.304, 6.589, 21.774], [5.878, 4.839, 23.593], [10.491, 1.892, 16.124], [1.342, 3.162, 18.111], [4.441, 4.839, 22.064], [5.876, 1.339, 23.594], [3.023, 3.085, 21.581], [3.069, 1.341, 23.544], [4.206, 4.67, 19.614], [8.274, 3.093, 21.584], [1.631, 8.423, 19.638], [5.556, 10.09, 21.775], [7.683, 0.218, 13.697], [6.535, 2.369, 13.031], [8.182, 9.88, 15.693], [3.067, 8.659, 15.744], [8.975, 6.214, 15.571], [1.34, 6.653, 17.884], [6.157, 0.962, 15.851], [0.48, 3.473, 15.448], [4.144, 2.563, 14.561], [5.651, 4.278, 13.806], [3.529, 6.518, 15.638], [6.875, 8.317, 19.811], [7.948, 1.363, 12.292], [2.803, 2.541, 13.249], [7.152, 8.082, 15.096], [9.366, 10.212, 17.845], [4.962, 6.785, 13.985], [6.885, 4.846, 19.63], [4.052, 10.048, 17.777], [6.029, 0.943, 14.046]]}, "structure_after_r2SCAN": {"cell_angstrom": [10.5, 10.5, 29.0], "elements": "O O O Si O O Si Si O O O O O O Si O O Si Si O O O Si O O Si Si Si Si O O O Si Si O O O O O O O O O Si O Si O O O O O O Si Si Si O Si O Si O Si O O Si O Si Si O O O O O O O Hf O O O Hf O O O Hf O O O O Hf Hf Hf O Hf Hf Hf O Hf Hf O Hf O Hf Hf O O O Hf Hf O O O O O Hf O O O Hf O O O Hf Hf O Hf O Hf Hf O O O O O O O O O Hf O O O O O O O O O Dy O Dy O O Al O Dy Dy O Al Al O O O O O Al", "tags": "00101011101100111000011000001111010101111000110011001100011111110000110021212221121112122211212111211121221221111212221222212111111222112222121211111111111111111111", "positions_angstrom": [[1.993, 1.491, 8.998], [4.124, 2.274, 7.602], [3.111, 6.178, 11.092], [9.264, 4.665, 6.077], [8.599, 8.995, 10.304], [5.684, 2.677, 5.57], [4.68, 9.689, 9.616], [3.933, 2.106, 15.532], [8.063, 1.025, 10.321], [8.797, 4.752, 7.632], [1.245, 3.178, 13.266], [0.313, 5.714, 9.644], [2.145, 7.383, 8.062], [10.11, 0.345, 8.754], [6.721, 5.756, 10.228], [10.114, 7.952, 15.573], [5.294, 4.574, 15.641], [0.971, 0.713, 7.991], [4.201, 2.12, 5.996], [4.209, 0.537, 5.634], [8.827, 8.846, 6.087], [2.737, 1.023, 12.676], [8.649, 10.397, 9.377], [0.707, 1.694, 6.708], [6.186, 9.282, 6.066], [2.077, 8.446, 6.829], [9.853, 7.606, 6.397], [4.667, 9.713, 6.454], [3.71, 10.362, 12.164], [7.58, 5.865, 13.896], [8.235, 5.791, 10.822], [6.595, 4.722, 9.007], [0.854, 7.152, 9.026], [9.622, 4.986, 10.461], [7.365, 2.613, 7.701], [4.513, 2.329, 17.049], [4.688, 10.034, 8.043], [3.946, 8.249, 9.782], [5.542, 5.143, 11.211], [1.32, 7.965, 10.356], [3.048, 8.817, 12.157], [10.065, 7.369, 8.023], [2.804, 2.816, 5.423], [7.881, 3.848, 8.618], [3.897, 0.234, 10.56], [7.12, 8.479, 10.783], [1.689, 9.894, 7.434], [1.978, 3.761, 7.7], [3.789, 3.995, 12.469], [6.515, 7.278, 9.836], [3.549, 8.567, 6.154], [7.71, 10.076, 8.09], [2.867, 7.81, 10.897], [3.903, 4.76, 11.035], [2.926, 2.761, 8.568], [8.186, 3.61, 5.404], [1.425, 3.113, 6.314], [6.116, 9.651, 10.348], [10.201, 3.383, 12.826], [7.002, 7.96, 12.332], [6.618, 7.21, 13.754], [-0.247, 4.686, 11.898], [5.068, 10.335, 13.012], [3.356, 9.606, 16.083], [9.304, 6.249, 5.66], [7.235, 2.443, 6.078], [7.643, 9.903, 6.48], [7.726, 0.898, 5.788], [8.965, 3.627, 9.809], [3.496, 3.717, 9.835], [0.268, 4.088, 5.744], [0.856, 7.983, 5.845], [9.02, 4.573, 22.983], [10.077, 8.091, 19.211], [2.476, 2.82, 22.607], [2.764, 3.103, 15.055], [9.018, 1.074, 22.978], [1.004, 9.822, 21.221], [10.391, 8.071, 21.508], [7.088, 2.874, 17.401], [7.568, 1.041, 19.037], [1.002, 2.823, 21.22], [6.172, 8.003, 17.638], [9.953, 2.967, 17.538], [2.045, 9.668, 17.11], [3.727, 9.828, 21.024], [4.685, 6.49, 17.328], [2.477, 9.821, 22.609], [2.477, 6.32, 22.602], [7.727, 6.321, 22.61], [3.417, 0.572, 15.464], [3.425, 2.765, 18.905], [5.143, 8.073, 21.505], [3.39, 9.807, 18.995], [3.771, 8.073, 22.975], [8.714, 9.826, 18.936], [8.641, 6.278, 18.964], [7.296, 9.697, 17.352], [7.724, 2.82, 22.607], [4.858, 1.046, 19.285], [8.583, 2.857, 18.948], [0.878, 4.623, 17.803], [1.328, 1.072, 23.035], [9.635, 2.1, 12.205], [3.771, 4.57, 22.973], [10.39, 1.071, 21.508], [0.69, 1.211, 17.549], [6.58, 8.075, 23.035], [6.253, 2.82, 21.217], [4.897, 8.1, 19.333], [10.055, 1.061, 19.372], [2.286, 0.975, 19.021], [6.206, 1.033, 17.491], [3.729, 6.323, 21.019], [2.382, 4.674, 19.199], [6.255, 6.323, 21.221], [5.138, 1.07, 21.507], [1.33, 4.574, 23.033], [9.606, 3.756, 14.303], [8.978, 9.822, 21.024], [7.726, 9.821, 22.607], [10.389, 4.572, 21.508], [9.021, 8.071, 22.981], [6.068, 4.636, 17.49], [1.33, 8.069, 23.034], [3.355, 6.471, 18.918], [0.565, 8.054, 17.344], [0.897, 4.796, 15.743], [9.922, 6.176, 17.417], [7.286, 6.288, 17.229], [10.084, 4.64, 19.446], [8.977, 6.321, 21.025], [1.005, 6.321, 21.213], [6.579, 4.571, 23.032], [10.985, 1.511, 15.631], [1.969, 2.892, 17.519], [5.142, 4.571, 21.503], [6.577, 1.071, 23.034], [3.724, 2.817, 21.02], [3.77, 1.073, 22.983], [4.861, 4.394, 19.124], [8.975, 2.825, 21.023], [2.291, 8.157, 19.209], [6.257, 9.822, 21.214], [7.853, 0.137, 13.308], [6.838, 2.375, 12.703], [8.416, 9.798, 15.216], [3.339, 8.253, 15.292], [9.387, 5.854, 15.245], [2.008, 6.479, 17.323], [6.595, 0.79, 15.518], [0.831, 3.124, 15.056], [4.844, 2.283, 14.205], [5.968, 4.222, 13.504], [3.644, 6.127, 15.354], [7.528, 8.014, 19.149], [8.13, 1.346, 12.007], [2.916, 2.634, 13.189], [6.962, 8.158, 15.045], [9.935, 9.96, 17.314], [5.138, 6.55, 13.793], [7.533, 4.618, 19.148], [4.612, 9.636, 17.226], [6.201, 0.964, 13.737]]}, "notes_on_the_results": {"known_limit": "Where our DFT code holds a lanthanide's 4f shell in the core, it uses pslibrary's PAW files with an added f projector. That projector was set by agreement with VASP, so a repeat in VASP isn't wholly independent. "}, "run_times": ["melt and quench of 2 cells with the learned potential PET-MAD, 64 runs (164 atoms): 2,225 to 6,183 s each on 4 vCPUs (AMD EPYC, Intel Xeon).", "r²SCAN relaxation in our DFT code, 128 runs (164 atoms): 113 to 864 s each on 16 vCPUs (AMD EPYC, Intel Xeon).", "HSE06 single point in our DFT code, 4 runs (164 atoms): 510 to 821 s each on 16 vCPUs (AMD EPYC, Intel Xeon)."]}